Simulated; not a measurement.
{"formula": "SrAgGa6", "space_group": "P4/mmm", "property": "surface energy and work function", "of": {"face": "(0 0 1)", "termination": "half a plane of Sr, with Ga at 1.25 Å beneath it as cut"}, "method": {"name": "r²SCAN on a slab", "program": "dft", "known_error": "In our r²SCAN tests, work functions were 0.2 eV too low on average and up to 0.7 (37 faces of 16 crystals), and five elements' mean surface energies within 21% of measurement; compounds' are untested."}, "notes": ["The surface stress is rough: in our test on one face of a metal, it went from 0.8 to 1.9 N/m with the mesh and the thickness.", "The cut leaves half of one plane on each side, and a face that ends in a whole plane can have very different values.", "The cut breaks 38.7 Sr–Ga (3.43 to 3.45 Å) and 4.8 Ga–Ga (2.49 Å) bonds per nm², for the two new faces together.", "The slab is bare and stoichiometric. A learned potential (PET-OMat) chose its cut and starting positions, from which r²SCAN relaxed it. A reconstruction may have been missed, and no other thickness was tried."], "structure": {"cell": {"a": 4.548, "c": 7.84}, "sites": [["Sr", "1a", 0, 0, 0], ["Ag", "1b", 0, 0, 0.5], ["Ga", "2h", 0.5, 0.5, 0.1591], ["Ga", "4i", 0, 0.5, 0.3268]], "relaxed_in": "r²SCAN", "starting_structure": "a calculated one from the Open Quantum Materials Database", "slab": {"atoms": 32, "thickness_A": 15.7, "surface_cell": {"a": 4.55, "b": 9.1, "gamma": 90.0}}}, "values": {"surface_energy_J_per_m2": 1.05, "work_function_eV": 3.07, "tensile_surface_stress_averaged_over_directions_N_per_m": 1.8, "outer_atoms_move_out_from_slab_middle_A": {"Sr": -0.17}}, "ground_state": {"method": "r²SCAN", "program": "dft", "energy_above_hull_meV_per_atom": 9, "magnetic_order": "none"}, "notes_on_the_results": {"notes": ["Another cut of this face gives 0.97 J/m², as the mean of its two sides."]}, "run_times": {"this_property": ["The learned potential PET-OMat, first guess at the structure, which DFT may not use (8 atoms): 7 s on 4 vCPUs (AMD EPYC).", "The learned potential PET-OMat, screening and relaxations of candidate slabs, 3 runs (at most 112 atoms): from 78 s (1 face) to 6.5 min (12 faces) on 16 vCPUs (AMD EPYC), summing to 9.8 min.", "r²SCAN relaxation in a fixed cell, 5 runs (cell with vacuum, 5 steps): from 22 s (16 atoms, 64 k-points) to 1.9 min (48 atoms, 16 k-points) on 16 vCPUs, summing to 5.8 min.", "r²SCAN single point, 7 runs: from 31 s (16 atoms, 648 k-points) to 98 s (32 atoms, 72 k-points, cell with vacuum) on 16 vCPUs, summing to 5.6 min.", "r²SCAN single point, 3 runs (8 atoms): from 38 s (1,296 k-points) to 94 s (1,224 k-points) on 4 vCPUs (Intel Xeon), summing to 3.2 min.", "Together these used 5.9 vCPU-hours.", "These runs were for 5 cuts of its faces together."]}}